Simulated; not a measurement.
{"formula": "HfO2", "space_group": "P4_2/mnm", "property": "point defect", "of": {"defect": "N on O's site"}, "method": {"name": "HSE06 supercell at one k-point, with the atoms held where r²SCAN left them after a search in PBEsol, and corrected for its size", "program": "VASP 6.6.1, with our DFT code for the band gap and the permittivities, and pydefect 0.10.1 for the correction"}, "notes": ["Charges from +1 to −1 were calculated, in a supercell of 72 atoms whose images lie 9.7 Å apart. There, at one mean-value k-point, away from Γ, VASP relaxed eight defect structures with PBEsol, and then, with r²SCAN, the best at each charge that the defect held. A relaxation stops, often at its first step in the second functional, once it is predicted to gain under 4 meV more in the first or 8 meV in the second, and that gain is counted. One that runs out of steps may have up to 50 meV left. The size correction (after Kumagai and Oba) uses a static permittivity of 25 to 29 by axis.", "VASP then ran HSE06 on three of the defect's structures and on the perfect cell, with the atoms held. Those are the states that were stable in r²SCAN or might become so, and the hybrid hasn't tested any other charge. The valence-band top is the perfect cell's highest level, moved by r²SCAN's step from its k-point to the true top, and the gap of 5.6 eV is HSE06's by our DFT code. These values leave out spin–orbit coupling, which hardly changes the ground state's gap.", "Only the nearest neighbours are listed, so longer bonds may be left out.", "The remaining notes are on the crystal's structure and ground state.", "The gap in r²SCAN is typically 20 to 30% too narrow, by our tests."], "caution": "Some of these results are doubtful; see the notes after them.", "structure": {"cell": {"a": 4.838, "c": 3.22}, "sites": [["Hf", "2a", 0, 0, 0], ["O", "4f", 0.3051, 0.3051, 0]], "relaxed_in": "r²SCAN", "starting_structure": "a calculated one from the Materials Project"}, "values": {"host_band_gap_eV": 5.63, "stable_charges": [0, -1], "further_charges_may_be_stable": true, "transition_levels": [{"charges": "0/-1", "above_valence_band_eV": 1.94, "below_conduction_band_eV": 3.7}]}, "ground_state": {"method": "r²SCAN", "program": "our DFT code", "energy_above_hull_meV_per_atom": 41, "magnetic_order": "none"}, "notes_on_the_results": {"notes": ["The study in r²SCAN has these doubts. At a charge of +1, but for the move of the valence-band top to HSE06's, holes are bound hardly more deeply than in the perfect crystal, if at all, and may lie on the host. So that charge isn't counted. Whether a charge more positive than 0 is stable isn't known, since that turns on an energy that this method can't give. The hybrid ran only on its structures, so a level beside a charge of +1 isn't settled here either.", "As the Fermi level rises through the gap, the defect's charge goes from 0 to −1. (0/−1) lies 1.94 eV above the valence-band top and 3.70 eV below the conduction-band bottom. No positive state was found to be stable in the gap (though the crossing (+1/0) lies only 0.03 eV inside the valence band).", "Counting from the valence-band top, the study from r²SCAN's energies, in the same gap, has (+1/0) at 0.26 eV; (0/−1) at 1.90 eV. Not all of that study's levels are settled.", "At a charge of −1, it has 3 Hf at 2.03 Å, where O had 3 Hf at 2.09 Å. At a charge of 0, with one unpaired electron and 77% of the atoms' spin on one N, it has 3 Hf at 2.13 Å, where O had 3 Hf at 2.09 Å.", "At a charge of +1, HSE06 leaves a force of 1.0 eV/Å, net of any in the perfect cell, on an atom of a localised state that misses being stable by 0.03 eV, so that state might gain up to some tenths of an eV by relaxing.", "HSE06 often makes so wide a gap too narrow, by a few tenths of an eV or, in the widest, by over 2 eV, so levels may lie further from one edge or both than is given, and one just inside the true gap may be missed.", "The remaining notes are on the crystal's structure and ground state.", "The crystal lies 41 meV per atom above another structure of this formula, a measured one (COD 1528988) in space group P2_1/c."], "on_the_method": {"known_error": "Only two deep acceptors' levels were checked, which were 0.06 and 0.13 eV deeper than measured."}}, "run_times": {"this_property": ["Our DFT code, r²SCAN single point (6 atoms, 175 k-points): 6 s on 4 vCPUs (Intel Xeon).", "Our DFT code, HSE06 single point with band energies (6 atoms, 64 k-points, bands at 1 k-point): 12 s on 16 vCPUs (Intel Xeon).", "Our DFT code, r²SCAN single point with band energies (6 atoms, 250 k-points, bands at 4 k-points): 4 s on 4 vCPUs (Intel Xeon).", "Our DFT code, r²SCAN DFPT Γ-point phonons, permittivity and Born charges with their ground state (6 atoms, 175 k-points, further k-points of its own for the field's response): 26 s on 4 vCPUs (Intel Xeon).", "pydefect, finite-size charge corrections, 10 runs: 2 s each on 4 vCPUs (AMD EPYC), summing to 20 s.", "Its runs, timed or not, include those on the perfect crystal, and the semilocal search for the defect's structures."]}}